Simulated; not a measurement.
{"material": "amorphous Sc₀.₈Zr₀.₂O₀.₉₇N₀.₄₂ on 4H-SiC", "family": "amorphous insulators on GaN and silicon carbide", "design": {"channel": "4H-SiC", "host": "Sc", "guest": "Zr", "share": 0.2, "nitrogen": 0.3}, "what": "one periodic stack of amorphous Sc₀.₈Zr₀.₂O₀.₉₇N₀.₄₂ and 4H-SiC(0001), with two interfaces", "formula": "Sc36Zr9C120H24N22O51Si120", "method": "Quenched from the melt with the learned potential PET-MAD, and partly relaxed in r²SCAN with the channel's inner planes held. The barriers use this stack's line-up, HSE06 edges for the channel, and dielectric-dependent PBE0 edges for the vibrating glass. The channel is two mirrored halves, whose backs are capped with hydrogen and face each other across a gap.", "check_against_measurements": {"summary": "Barriers for holes were compared with 18 photoemission values from three groups, mostly of simple oxides on GaN. A change of insulator within one group's values was 0.63 eV off, against 1.03 eV for predicting no change, but among the metal oxides alone it was hardly better than predicting no change. Barriers for electrons failed the same check (1.6 eV off, no better than no change), and oxynitrides, the interface's own dipole and the other properties are unchecked.", "properties": {"barrier for holes": {"bar": "missed, with an error in a change of 0.63 eV, where 0.5 was allowed and predicting no change gives 1.03", "least_change_taken_as_resolved": "0.65 eV"}}, "failed": {"barrier for electrons": "an error in a change of 1.63 eV, against a bar of 0.50 and 1.60 for predicting no change"}}, "known_limit": "Against 12 measured cases on GaN and SiC, ten of this method's conduction edges were within about 0.8 eV, as often high as low. MgO's was about 3 eV too low, and that of an oxide of Al and Ti 1.5 eV too high. So a change in the barrier for electrons between insulators was no better than predicting none.", "caveats": ["By our own rule, a cell is partly crystallised if its cations' strongest Bragg peak is over half a perfect crystal's. Glassy ones have 0.15 to 0.4 of it, and some lie between.", "The hybrid's gaps of these glasses can miss those of real films by about 2 eV either way. Silica's is 9.9 eV against a measured 8.9 (Afanas'ev and Stesmans, 2000), and MgO's barriers on GaN are 2.3 eV for holes and 0.1 for electrons, against a measured 1.2 and 2.8 (Supardan and colleagues, 2019)."], "quench_ps": 13.8, "partly_crystallised": false, "strongest_bragg_peak_of_the_cations": 0.417, "barriers_ev": {"electrons": -0.427, "holes": 1.295}, "r2scan_gap_at_one_k_point_ev": 1.599, "largest_force_left_ev_angstrom": 0.361, "structure_from_learned_potential": {"lattice_angstrom": [[9.228, 5.328, 0.0], [-9.228, 5.328, 0.0], [0.0, 0.0, 46.537]], "sites_fractional": [["Si", 0.0032, 0.5092, 0.5885], ["Si", 0.1703, 0.8447, 0.59], ["Si", 0.9987, 0.0059, 0.59], ["Si", 0.1692, 0.3396, 0.5877], ["Si", 0.3349, 0.6711, 0.5892], ["Si", 0.3349, 0.1745, 0.5888], ["Si", 0.5034, 0.5073, 0.5884], ["Si", 0.6685, 0.8406, 0.5892], ["Si", 0.501, 0.0101, 0.5899], ["Si", 0.6716, 0.3426, 0.5897], ["Si", 0.8365, 0.6754, 0.5902], ["Si", 0.8341, 0.1737, 0.5892], ["C", 0.1696, 0.6748, 0.5759], ["C", 0.3358, 0.0074, 0.5752], ["C", 0.1661, 0.1712, 0.5757], ["C", 0.3358, 0.5052, 0.5749], ["C", 0.501, 0.8404, 0.5767], ["C", 0.5039, 0.3404, 0.5759], ["C", 0.6694, 0.6739, 0.5756], ["C", 0.8339, 0.0066, 0.5756], ["C", 0.6683, 0.1738, 0.5758], ["C", 0.8363, 0.508, 0.5757], ["C", 0.002, 0.8407, 0.5759], ["C", 0.0016, 0.3401, 0.5755], ["Si", 0.1671, 0.6682, 0.5351], ["Si", 0.3337, 0.001, 0.535], ["Si", 0.1661, 0.1668, 0.5349], ["Si", 0.3338, 0.5009, 0.5346], ["Si", 0.5001, 0.8347, 0.5353], ["Si", 0.5009, 0.3344, 0.535], ["Si", 0.6674, 0.668, 0.535], ["Si", 0.8334, 0.0009, 0.535], ["Si", 0.6666, 0.1677, 0.5351], ["Si", 0.8337, 0.5014, 0.535], ["Si", 0.0003, 0.8346, 0.5353], ["Si", 1.0, 0.3344, 0.5348], ["C", 0.1667, 0.5, 0.5214], ["C", 0.3333, 0.8333, 0.5214], ["C", 0.1667, 1.0, 0.5214], ["C", 0.3333, 0.3333, 0.5214], ["C", 0.5, 0.6667, 0.5214], ["C", 0.5, 0.1667, 0.5214], ["C", 0.6667, 0.5, 0.5214], ["C", 0.8333, 0.8333, 0.5214], ["C", 0.6667, 1.0, 0.5214], ["C", 0.8333, 0.3333, 0.5214], ["C", 0.0, 0.6667, 0.5214], ["C", 0.0, 0.1667, 0.5214], ["Si", 0.1667, 0.5, 0.4807], ["Si", 0.3333, 0.8333, 0.4807], ["Si", 0.1667, 1.0, 0.4807], ["Si", 0.3333, 0.3333, 0.4807], ["Si", 0.5, 0.6667, 0.4807], ["Si", 0.5, 0.1667, 0.4807], ["Si", 0.6667, 0.5, 0.4807], ["Si", 0.8333, 0.8333, 0.4807], ["Si", 0.6667, 1.0, 0.4807], ["Si", 0.8333, 0.3333, 0.4807], ["Si", 0.0, 0.6667, 0.4807], ["Si", 0.0, 0.1667, 0.4807], ["C", 0.1667, 0.6667, 0.4671], ["C", 0.3333, 0.0, 0.4671], ["C", 0.1667, 0.1667, 0.4671], ["C", 0.3333, 0.5, 0.4671], ["C", 0.5, 0.8333, 0.4671], ["C", 0.5, 0.3333, 0.4671], ["C", 0.6667, 0.6667, 0.4671], ["C", 0.8333, 0.0, 0.4671], ["C", 0.6667, 0.1667, 0.4671], ["C", 0.8333, 0.5, 0.4671], ["C", 0.0, 0.8333, 0.4671], ["C", 0.0, 0.3333, 0.4671], ["Si", 0.1667, 0.6667, 0.4265], ["Si", 0.3333, 0.0, 0.4265], ["Si", 0.1667, 0.1667, 0.4265], ["Si", 0.3333, 0.5, 0.4265], ["Si", 0.5, 0.8333, 0.4265], ["Si", 0.5, 0.3333, 0.4265], ["Si", 0.6667, 0.6667, 0.4265], ["Si", 0.8333, 0.0, 0.4265], ["Si", 0.6667, 0.1667, 0.4265], ["Si", 0.8333, 0.5, 0.4265], ["Si", 0.0, 0.8333, 0.4265], ["Si", 0.0, 0.3333, 0.4265], ["C", 1.0, 0.5, 0.4131], ["C", 0.1667, 0.8333, 0.4131], ["C", 0.0, 0.0, 0.4131], ["C", 0.1667, 0.3333, 0.4131], ["C", 0.3333, 0.6667, 0.4131], ["C", 0.3333, 0.1667, 0.4131], ["C", 0.5, 0.5, 0.4131], ["C", 0.6667, 0.8333, 0.4131], ["C", 0.5, 1.0, 0.4131], ["C", 0.6667, 0.3333, 0.4131], ["C", 0.8333, 0.6667, 0.4131], ["C", 0.8333, 0.1667, 0.4131], ["Si", 1.0, 0.5, 0.3725], ["Si", 0.1667, 0.8333, 0.3725], ["Si", 0.0, 0.0, 0.3725], ["Si", 0.1667, 0.3333, 0.3725], ["Si", 0.3333, 0.6667, 0.3725], ["Si", 0.3333, 0.1667, 0.3725], ["Si", 0.5, 0.5, 0.3725], ["Si", 0.6667, 0.8333, 0.3725], ["Si", 0.5, 1.0, 0.3725], ["Si", 0.6667, 0.3333, 0.3725], ["Si", 0.8333, 0.6667, 0.3725], ["Si", 0.8333, 0.1667, 0.3725], ["C", 0.1667, 0.6667, 0.3589], ["C", 0.3333, 0.0, 0.3589], ["C", 0.1667, 0.1667, 0.3589], ["C", 0.3333, 0.5, 0.3589], ["C", 0.5, 0.8333, 0.3589], ["C", 0.5, 0.3333, 0.3589], ["C", 0.6667, 0.6667, 0.3589], ["C", 0.8333, 0.0, 0.3589], ["C", 0.6667, 0.1667, 0.3589], ["C", 0.8333, 0.5, 0.3589], ["C", 0.0, 0.8333, 0.3589], ["C", 0.0, 0.3333, 0.3589], ["H", 0.1667, 0.6667, 0.3359], ["H", 0.3333, 0.0, 0.3359], ["H", 0.1667, 0.1667, 0.3359], ["H", 0.3333, 0.5, 0.3359], ["H", 0.5, 0.8333, 0.3359], ["H", 0.5, 0.3333, 0.3359], ["H", 0.6667, 0.6667, 0.3359], ["H", 0.8333, 0.0, 0.3359], ["H", 0.6667, 0.1667, 0.3359], ["H", 0.8333, 0.5, 0.3359], ["H", 0.0, 0.8333, 0.3359], ["H", 0.0, 0.3333, 0.3359], ["Si", 0.9991, 0.501, 0.9977], ["Si", 0.1642, 0.8333, 0.9986], ["Si", 0.9988, 0.9999, 0.0002], ["Si", 0.1641, 0.3345, 0.0001], ["Si", 0.3297, 0.6681, 0.999], ["Si", 0.3359, 0.1715, 0.9985], ["Si", 0.4982, 0.5017, 0.0], ["Si", 0.6654, 0.8352, 0.9997], ["Si", 0.4986, 0.0007, 0.0007], ["Si", 0.6664, 0.333, 0.0006], ["Si", 0.8331, 0.668, 0.0004], ["Si", 0.8343, 0.1681, 0.9992], ["C", 0.1649, 0.6677, 0.013], ["C", 0.332, 0.0015, 0.013], ["C", 0.1659, 0.1674, 0.0129], ["C", 0.3318, 0.5017, 0.0126], ["C", 0.4984, 0.8331, 0.0132], ["C", 0.5007, 0.3362, 0.0136], ["C", 0.666, 0.6687, 0.0131], ["C", 0.8327, 0.0007, 0.0131], ["C", 0.667, 0.1666, 0.0131], ["C", 0.833, 0.5013, 0.0132], ["C", 0.9988, 0.834, 0.0132], ["C", 0.9982, 0.3342, 0.0133], ["Si", 0.1664, 0.6668, 0.0535], ["Si", 0.3329, 0.0001, 0.0537], ["Si", 0.1665, 0.1666, 0.0538], ["Si", 0.3328, 0.5004, 0.0538], ["Si", 0.4993, 0.833, 0.054], ["Si", 0.5, 0.3337, 0.054], ["Si", 0.6666, 0.6669, 0.054], ["Si", 0.8334, 0.0003, 0.054], ["Si", 0.6669, 0.1668, 0.054], ["Si", 0.8337, 0.5004, 0.0539], ["Si", 0.0, 0.8334, 0.054], ["Si", 0.9996, 0.3336, 0.0538], ["C", 0.1667, 0.5, 0.0675], ["C", 0.3333, 0.8333, 0.0675], ["C", 0.1667, 1.0, 0.0675], ["C", 0.3333, 0.3333, 0.0675], ["C", 0.5, 0.6667, 0.0675], ["C", 0.5, 0.1667, 0.0675], ["C", 0.6667, 0.5, 0.0675], ["C", 0.8333, 0.8333, 0.0675], ["C", 0.6667, 1.0, 0.0675], ["C", 0.8333, 0.3333, 0.0675], ["C", 0.0, 0.6667, 0.0675], ["C", 0.0, 0.1667, 0.0675], ["Si", 0.1667, 0.5, 0.1082], ["Si", 0.3333, 0.8333, 0.1082], ["Si", 0.1667, 1.0, 0.1082], ["Si", 0.3333, 0.3333, 0.1082], ["Si", 0.5, 0.6667, 0.1082], ["Si", 0.5, 0.1667, 0.1082], ["Si", 0.6667, 0.5, 0.1082], ["Si", 0.8333, 0.8333, 0.1082], ["Si", 0.6667, 1.0, 0.1082], ["Si", 0.8333, 0.3333, 0.1082], ["Si", 0.0, 0.6667, 0.1082], ["Si", 0.0, 0.1667, 0.1082], ["C", 0.1667, 0.6667, 0.1218], ["C", 0.3333, 0.0, 0.1218], ["C", 0.1667, 0.1667, 0.1218], ["C", 0.3333, 0.5, 0.1218], ["C", 0.5, 0.8333, 0.1218], ["C", 0.5, 0.3333, 0.1218], ["C", 0.6667, 0.6667, 0.1218], ["C", 0.8333, 0.0, 0.1218], ["C", 0.6667, 0.1667, 0.1218], ["C", 0.8333, 0.5, 0.1218], ["C", 0.0, 0.8333, 0.1218], ["C", 0.0, 0.3333, 0.1218], ["Si", 0.1667, 0.6667, 0.1623], ["Si", 0.3333, 0.0, 0.1623], ["Si", 0.1667, 0.1667, 0.1623], ["Si", 0.3333, 0.5, 0.1623], ["Si", 0.5, 0.8333, 0.1623], ["Si", 0.5, 0.3333, 0.1623], ["Si", 0.6667, 0.6667, 0.1623], ["Si", 0.8333, 0.0, 0.1623], ["Si", 0.6667, 0.1667, 0.1623], ["Si", 0.8333, 0.5, 0.1623], ["Si", 0.0, 0.8333, 0.1623], ["Si", 0.0, 0.3333, 0.1623], ["C", 1.0, 0.5, 0.1757], ["C", 0.1667, 0.8333, 0.1757], ["C", 0.0, 0.0, 0.1757], ["C", 0.1667, 0.3333, 0.1757], ["C", 0.3333, 0.6667, 0.1757], ["C", 0.3333, 0.1667, 0.1757], ["C", 0.5, 0.5, 0.1757], ["C", 0.6667, 0.8333, 0.1757], ["C", 0.5, 1.0, 0.1757], ["C", 0.6667, 0.3333, 0.1757], ["C", 0.8333, 0.6667, 0.1757], ["C", 0.8333, 0.1667, 0.1757], ["Si", 1.0, 0.5, 0.2164], ["Si", 0.1667, 0.8333, 0.2164], ["Si", 0.0, 0.0, 0.2164], ["Si", 0.1667, 0.3333, 0.2164], ["Si", 0.3333, 0.6667, 0.2164], ["Si", 0.3333, 0.1667, 0.2164], ["Si", 0.5, 0.5, 0.2164], ["Si", 0.6667, 0.8333, 0.2164], ["Si", 0.5, 1.0, 0.2164], ["Si", 0.6667, 0.3333, 0.2164], ["Si", 0.8333, 0.6667, 0.2164], ["Si", 0.8333, 0.1667, 0.2164], ["C", 0.1667, 0.6667, 0.23], ["C", 0.3333, 0.0, 0.23], ["C", 0.1667, 0.1667, 0.23], ["C", 0.3333, 0.5, 0.23], ["C", 0.5, 0.8333, 0.23], ["C", 0.5, 0.3333, 0.23], ["C", 0.6667, 0.6667, 0.23], ["C", 0.8333, 0.0, 0.23], ["C", 0.6667, 0.1667, 0.23], ["C", 0.8333, 0.5, 0.23], ["C", 0.0, 0.8333, 0.23], ["C", 0.0, 0.3333, 0.23], ["H", 0.1667, 0.6667, 0.253], ["H", 0.3333, 0.0, 0.253], ["H", 0.1667, 0.1667, 0.253], ["H", 0.3333, 0.5, 0.253], ["H", 0.5, 0.8333, 0.253], ["H", 0.5, 0.3333, 0.253], ["H", 0.6667, 0.6667, 0.253], ["H", 0.8333, 0.0, 0.253], ["H", 0.6667, 0.1667, 0.253], ["H", 0.8333, 0.5, 0.253], ["H", 0.0, 0.8333, 0.253], ["H", 0.0, 0.3333, 0.253], ["N", 0.1774, 0.8585, 0.6268], ["Sc", 0.8164, 0.0082, 0.6515], ["N", 0.0082, 0.1624, 0.9138], ["O", 0.1773, 0.0106, 0.9134], ["O", 0.8623, 0.364, 0.6758], ["O", 0.134, 0.4952, 0.9093], ["O", 0.9473, 0.7818, 0.7298], ["O", 0.688, 0.3523, 0.6252], ["N", 0.5409, 0.7632, 0.7366], ["N", 0.2313, 0.1773, 0.7905], ["O", 0.5072, 0.1877, 0.6767], ["N", 0.8659, 0.02, 0.8516], ["O", 0.4777, 0.4706, 0.8022], ["Sc", 0.3292, 0.0062, 0.9431], ["Zr", 0.3063, 0.831, 0.7659], ["Sc", 0.0073, 0.3382, 0.9384], ["O", 0.9342, 0.3682, 0.7369], ["O", 0.6737, 0.8448, 0.6249], ["Sc", 0.5116, 0.0721, 0.7105], ["O", 0.3291, 0.6586, 0.6243], ["O", 0.508, 0.5087, 0.9644], ["Sc", 0.1531, 0.6554, 0.9366], ["O", 0.5972, 0.7896, 0.8398], ["O", 0.5032, 0.031, 0.6254], ["Sc", 0.164, 0.186, 0.6955], ["Sc", 0.0287, 0.1202, 0.7703], ["Sc", 0.407, 0.2356, 0.7625], ["Zr", 0.4785, 0.577, 0.7643], ["Zr", 0.3706, 0.6969, 0.7034], ["N", 0.8269, 0.826, 0.9025], ["O", 0.7119, 0.6664, 0.7736], ["Sc", 0.6783, 0.5009, 0.8038], ["Sc", 0.1464, 0.4807, 0.8669], ["O", 0.0541, 0.3074, 0.7905], ["Sc", 0.1652, 0.9859, 0.8112], ["O", 0.6993, 0.0649, 0.683], ["O", 0.6895, 0.5437, 0.6802], ["Sc", 0.1624, 0.8506, 0.7083], ["O", 0.8267, 0.6503, 0.8359], ["Sc", 0.006, 0.8498, 0.6506], ["N", 0.8356, 0.6786, 0.627], ["Sc", 0.0141, 0.6235, 0.8281], ["O", 0.8408, 0.1641, 0.9637], ["Sc", 0.3909, 0.7194, 0.8265], ["O", 0.9928, 0.9955, 0.9636], ["O", 0.2196, 0.7191, 0.8514], ["Zr", 0.8282, 0.6587, 0.8823], ["Sc", 0.7973, 0.8779, 0.8197], ["N", 0.3413, 0.1807, 0.9622], ["Sc", 0.8715, 0.1652, 0.7143], ["O", 0.5829, 0.2864, 0.7285], ["Sc", 0.2004, 0.8562, 0.8825], ["Zr", 0.0115, 0.3443, 0.6494], ["O", 0.325, 0.5338, 0.8442], ["Sc", 0.0477, 0.0832, 0.8763], ["O", 0.6805, 0.1192, 0.7414], ["O", 0.9712, 0.9156, 0.793], ["N", 0.1827, 0.6592, 0.7356], ["O", 0.5927, 0.3, 0.7871], ["Sc", 0.8285, 0.0052, 0.9361], ["O", 0.3323, 0.6778, 0.9633], ["O", 0.0818, 0.2115, 0.7312], ["N", 0.3476, 0.8588, 0.6857], ["Sc", 0.5173, 0.3829, 0.699], ["Sc", 0.4962, 0.8443, 0.9406], ["O", 0.1402, 0.9663, 0.8537], ["Sc", 0.3376, 0.0446, 0.6501], ["O", 0.3358, 0.3359, 0.6769], ["N", 0.8904, 0.5185, 0.7817], ["O", 0.1712, 0.3504, 0.6235], ["O", 0.0086, 0.5137, 0.6249], ["Sc", 0.9417, 0.734, 0.7708], ["N", 0.8342, 0.9764, 0.737], ["O", 0.82, 0.8478, 0.6766], ["Sc", 0.0256, 0.5247, 0.7031], ["O", 0.4836, 0.8761, 0.7909], ["Sc", 0.3416, 0.4932, 0.6511], ["O", 0.3342, 0.1799, 0.6233], ["N", 0.1835, 0.52, 0.6775], ["N", 0.1439, 0.7839, 0.7936], ["O", 0.6641, 0.8448, 0.9642], ["Sc", 0.7348, 0.3258, 0.7566], ["Sc", 0.9303, 0.2216, 0.8287], ["Zr", 0.0707, 0.496, 0.7705], ["O", 0.827, 0.6676, 0.9639], ["O", 0.1201, 0.2682, 0.8489], ["Sc", 0.1689, 0.1711, 0.9416], ["O", 0.337, 0.8518, 0.914], ["Sc", 0.1988, 0.7052, 0.6502], ["O", 0.5039, 0.519, 0.6238], ["Zr", 0.6596, 0.4896, 0.9445], ["O", 0.6669, 0.3354, 0.9651], ["N", 0.8363, 0.1802, 0.6264], ["Zr", 0.7653, 0.7901, 0.7182], ["Sc", 0.835, 0.524, 0.6535], ["O", 0.9889, 0.1764, 0.6764], ["O", 0.8111, 0.0448, 0.795], ["N", 0.0015, 0.4978, 0.9617], ["Sc", 0.2598, 0.3712, 0.8136], ["O", 0.67, 0.4882, 0.9024], ["N", 0.0243, 0.6841, 0.6774], ["Sc", 0.6618, 0.6745, 0.6497], ["O", 0.6507, 0.9607, 0.9118], ["O", 0.4953, 0.6523, 0.6766], ["Sc", 0.6998, 0.8882, 0.8775], ["O", 0.2941, 0.5769, 0.7864], ["Zr", 0.6615, 0.9521, 0.7628], ["Sc", 0.9949, 0.8313, 0.9351], ["O", 0.1645, 0.0046, 0.681], ["N", 0.1549, 0.8327, 0.9618], ["O", 0.1584, 0.3292, 0.9646], ["N", 0.9723, 0.4279, 0.8398], ["O", 0.4963, 0.997, 0.9649], ["N", 0.4261, 0.4177, 0.7379], ["Sc", 0.6658, 0.1844, 0.6511], ["N", 0.0144, 0.7029, 0.9019], ["O", 0.9839, 0.0024, 0.6255], ["N", 0.334, 0.0028, 0.7413]]}, "structure_after_r2scan": {"lattice_angstrom": [[9.228, 5.328, 0.0], [-9.228, 5.328, 0.0], [0.0, 0.0, 46.537]], "sites_fractional": [["Si", 0.0024, 0.5028, 0.5887], ["Si", 0.17, 0.8381, 0.5902], ["Si", 0.9982, 0.9996, 0.5899], ["Si", 0.1678, 0.3335, 0.5873], ["Si", 0.3341, 0.6644, 0.5893], ["Si", 0.3336, 0.1696, 0.5885], ["Si", 0.5022, 0.5009, 0.5878], ["Si", 0.6669, 0.834, 0.5891], ["Si", 0.4995, 0.0042, 0.5896], ["Si", 0.67, 0.3361, 0.5898], ["Si", 0.8352, 0.6686, 0.5903], ["Si", 0.8326, 0.1664, 0.5892], ["C", 0.1689, 0.6691, 0.5761], ["C", 0.3345, 0.0026, 0.5753], ["C", 0.1649, 0.1659, 0.5755], ["C", 0.3348, 0.4998, 0.5748], ["C", 0.4999, 0.8351, 0.5768], ["C", 0.503, 0.335, 0.5757], ["C", 0.6684, 0.6686, 0.5755], ["C", 0.8331, 0.0004, 0.5757], ["C", 0.6673, 0.1684, 0.5758], ["C", 0.8354, 0.502, 0.576], ["C", 0.0014, 0.835, 0.5762], ["C", 0.0003, 0.3346, 0.5756], ["Si", 0.1669, 0.6673, 0.5352], ["Si", 0.3334, 0.0001, 0.5349], ["Si", 0.1658, 0.1658, 0.5348], ["Si", 0.3336, 0.5, 0.5345], ["Si", 0.4998, 0.8338, 0.5353], ["Si", 0.5009, 0.3334, 0.5349], ["Si", 0.6674, 0.6671, 0.5349], ["Si", 0.8333, 0.9998, 0.535], ["Si", 0.6666, 0.1669, 0.5351], ["Si", 0.8336, 0.5004, 0.5351], ["Si", 0.0002, 0.8335, 0.5353], ["Si", 0.9996, 0.3333, 0.5348], ["C", 0.1667, 0.5, 0.5214], ["C", 0.3333, 0.8333, 0.5214], ["C", 0.1667, 1.0, 0.5214], ["C", 0.3333, 0.3333, 0.5214], ["C", 0.5, 0.6667, 0.5214], ["C", 0.5, 0.1667, 0.5214], ["C", 0.6667, 0.5, 0.5214], ["C", 0.8333, 0.8333, 0.5214], ["C", 0.6667, 1.0, 0.5214], ["C", 0.8333, 0.3333, 0.5214], ["C", 0.0, 0.6667, 0.5214], ["C", 0.0, 0.1667, 0.5214], ["Si", 0.1667, 0.5, 0.4807], ["Si", 0.3333, 0.8333, 0.4807], ["Si", 0.1667, 1.0, 0.4807], ["Si", 0.3333, 0.3333, 0.4807], ["Si", 0.5, 0.6667, 0.4807], ["Si", 0.5, 0.1667, 0.4807], ["Si", 0.6667, 0.5, 0.4807], ["Si", 0.8333, 0.8333, 0.4807], ["Si", 0.6667, 1.0, 0.4807], ["Si", 0.8333, 0.3333, 0.4807], ["Si", 0.0, 0.6667, 0.4807], ["Si", 0.0, 0.1667, 0.4807], ["C", 0.1667, 0.6667, 0.4671], ["C", 0.3333, 0.0, 0.4671], ["C", 0.1667, 0.1667, 0.4671], ["C", 0.3333, 0.5, 0.4671], ["C", 0.5, 0.8333, 0.4671], ["C", 0.5, 0.3333, 0.4671], ["C", 0.6667, 0.6667, 0.4671], ["C", 0.8333, 0.0, 0.4671], ["C", 0.6667, 0.1667, 0.4671], ["C", 0.8333, 0.5, 0.4671], ["C", 0.0, 0.8333, 0.4671], ["C", 0.0, 0.3333, 0.4671], ["Si", 0.1667, 0.6667, 0.4265], ["Si", 0.3333, 0.0, 0.4265], ["Si", 0.1667, 0.1667, 0.4265], ["Si", 0.3333, 0.5, 0.4265], ["Si", 0.5, 0.8333, 0.4265], ["Si", 0.5, 0.3333, 0.4265], ["Si", 0.6667, 0.6667, 0.4265], ["Si", 0.8333, 0.0, 0.4265], ["Si", 0.6667, 0.1667, 0.4265], ["Si", 0.8333, 0.5, 0.4265], ["Si", 0.0, 0.8333, 0.4265], ["Si", 0.0, 0.3333, 0.4265], ["C", 1.0, 0.5, 0.4131], ["C", 0.1667, 0.8333, 0.4131], ["C", 0.0, 0.0, 0.4131], ["C", 0.1667, 0.3333, 0.4131], ["C", 0.3333, 0.6667, 0.4131], ["C", 0.3333, 0.1667, 0.4131], ["C", 0.5, 0.5, 0.4131], ["C", 0.6667, 0.8333, 0.4131], ["C", 0.5, 1.0, 0.4131], ["C", 0.6667, 0.3333, 0.4131], ["C", 0.8333, 0.6667, 0.4131], ["C", 0.8333, 0.1667, 0.4131], ["Si", 1.0, 0.5, 0.3725], ["Si", 0.1667, 0.8333, 0.3725], ["Si", 0.0, 0.0, 0.3725], ["Si", 0.1667, 0.3333, 0.3725], ["Si", 0.3333, 0.6667, 0.3725], ["Si", 0.3333, 0.1667, 0.3725], ["Si", 0.5, 0.5, 0.3725], ["Si", 0.6667, 0.8333, 0.3725], ["Si", 0.5, 1.0, 0.3725], ["Si", 0.6667, 0.3333, 0.3725], ["Si", 0.8333, 0.6667, 0.3725], ["Si", 0.8333, 0.1667, 0.3725], ["C", 0.1667, 0.6667, 0.3589], ["C", 0.3333, 0.0, 0.3589], ["C", 0.1667, 0.1667, 0.3589], ["C", 0.3333, 0.5, 0.3589], ["C", 0.5, 0.8333, 0.3589], ["C", 0.5, 0.3333, 0.3589], ["C", 0.6667, 0.6667, 0.3589], ["C", 0.8333, 0.0, 0.3589], ["C", 0.6667, 0.1667, 0.3589], ["C", 0.8333, 0.5, 0.3589], ["C", 0.0, 0.8333, 0.3589], ["C", 0.0, 0.3333, 0.3589], ["H", 0.1667, 0.6667, 0.3359], ["H", 0.3333, 0.0, 0.3359], ["H", 0.1667, 0.1667, 0.3359], ["H", 0.3333, 0.5, 0.3359], ["H", 0.5, 0.8333, 0.3359], ["H", 0.5, 0.3333, 0.3359], ["H", 0.6667, 0.6667, 0.3359], ["H", 0.8333, 0.0, 0.3359], ["H", 0.6667, 0.1667, 0.3359], ["H", 0.8333, 0.5, 0.3359], ["H", 0.0, 0.8333, 0.3359], ["H", 0.0, 0.3333, 0.3359], ["Si", 0.9985, 0.4976, 0.9984], ["Si", 0.1648, 0.8304, 0.9987], ["Si", 0.9983, 0.9974, 0.9999], ["Si", 0.1637, 0.331, 0.0001], ["Si", 0.3303, 0.665, 0.9995], ["Si", 0.3351, 0.168, 0.9983], ["Si", 0.4983, 0.4991, 0.0001], ["Si", 0.6656, 0.8329, 0.9999], ["Si", 0.4981, 0.9988, 0.0004], ["Si", 0.6661, 0.3313, 0.0007], ["Si", 0.8324, 0.6653, 0.0008], ["Si", 0.8333, 0.1647, 0.9992], ["C", 0.1652, 0.6651, 0.0131], ["C", 0.332, 0.9992, 0.013], ["C", 0.1655, 0.1646, 0.0128], ["C", 0.3315, 0.4986, 0.0127], ["C", 0.4987, 0.8317, 0.0132], ["C", 0.4999, 0.3335, 0.0135], ["C", 0.6656, 0.6665, 0.0132], ["C", 0.8328, 0.9986, 0.0131], ["C", 0.6667, 0.1647, 0.0129], ["C", 0.8326, 0.4992, 0.0134], ["C", 0.9988, 0.8321, 0.013], ["C", 0.9979, 0.331, 0.0133], ["Si", 0.1664, 0.6664, 0.0536], ["Si", 0.3328, 0.9996, 0.0536], ["Si", 0.1663, 0.1659, 0.0537], ["Si", 0.3327, 0.4996, 0.0538], ["Si", 0.4994, 0.8328, 0.0539], ["Si", 0.4996, 0.3331, 0.0539], ["Si", 0.6664, 0.6665, 0.054], ["Si", 0.8335, 0.9999, 0.0539], ["Si", 0.6668, 0.1663, 0.0539], ["Si", 0.8336, 0.5, 0.0539], ["Si", 1.0, 0.8331, 0.0539], ["Si", 0.9994, 0.3328, 0.0538], ["C", 0.1667, 0.5, 0.0675], ["C", 0.3333, 0.8333, 0.0675], ["C", 0.1667, 1.0, 0.0675], ["C", 0.3333, 0.3333, 0.0675], ["C", 0.5, 0.6667, 0.0675], ["C", 0.5, 0.1667, 0.0675], ["C", 0.6667, 0.5, 0.0675], ["C", 0.8333, 0.8333, 0.0675], ["C", 0.6667, 1.0, 0.0675], ["C", 0.8333, 0.3333, 0.0675], ["C", 0.0, 0.6667, 0.0675], ["C", 0.0, 0.1667, 0.0675], ["Si", 0.1667, 0.5, 0.1082], ["Si", 0.3333, 0.8333, 0.1082], ["Si", 0.1667, 1.0, 0.1082], ["Si", 0.3333, 0.3333, 0.1082], ["Si", 0.5, 0.6667, 0.1082], ["Si", 0.5, 0.1667, 0.1082], ["Si", 0.6667, 0.5, 0.1082], ["Si", 0.8333, 0.8333, 0.1082], ["Si", 0.6667, 1.0, 0.1082], ["Si", 0.8333, 0.3333, 0.1082], ["Si", 0.0, 0.6667, 0.1082], ["Si", 0.0, 0.1667, 0.1082], ["C", 0.1667, 0.6667, 0.1218], ["C", 0.3333, 0.0, 0.1218], ["C", 0.1667, 0.1667, 0.1218], ["C", 0.3333, 0.5, 0.1218], ["C", 0.5, 0.8333, 0.1218], ["C", 0.5, 0.3333, 0.1218], ["C", 0.6667, 0.6667, 0.1218], ["C", 0.8333, 0.0, 0.1218], ["C", 0.6667, 0.1667, 0.1218], ["C", 0.8333, 0.5, 0.1218], ["C", 0.0, 0.8333, 0.1218], ["C", 0.0, 0.3333, 0.1218], ["Si", 0.1667, 0.6667, 0.1623], ["Si", 0.3333, 0.0, 0.1623], ["Si", 0.1667, 0.1667, 0.1623], ["Si", 0.3333, 0.5, 0.1623], ["Si", 0.5, 0.8333, 0.1623], ["Si", 0.5, 0.3333, 0.1623], ["Si", 0.6667, 0.6667, 0.1623], ["Si", 0.8333, 0.0, 0.1623], ["Si", 0.6667, 0.1667, 0.1623], ["Si", 0.8333, 0.5, 0.1623], ["Si", 0.0, 0.8333, 0.1623], ["Si", 0.0, 0.3333, 0.1623], ["C", 1.0, 0.5, 0.1757], ["C", 0.1667, 0.8333, 0.1757], ["C", 0.0, 0.0, 0.1757], ["C", 0.1667, 0.3333, 0.1757], ["C", 0.3333, 0.6667, 0.1757], ["C", 0.3333, 0.1667, 0.1757], ["C", 0.5, 0.5, 0.1757], ["C", 0.6667, 0.8333, 0.1757], ["C", 0.5, 1.0, 0.1757], ["C", 0.6667, 0.3333, 0.1757], ["C", 0.8333, 0.6667, 0.1757], ["C", 0.8333, 0.1667, 0.1757], ["Si", 1.0, 0.5, 0.2164], ["Si", 0.1667, 0.8333, 0.2164], ["Si", 0.0, 0.0, 0.2164], ["Si", 0.1667, 0.3333, 0.2164], ["Si", 0.3333, 0.6667, 0.2164], ["Si", 0.3333, 0.1667, 0.2164], ["Si", 0.5, 0.5, 0.2164], ["Si", 0.6667, 0.8333, 0.2164], ["Si", 0.5, 1.0, 0.2164], ["Si", 0.6667, 0.3333, 0.2164], ["Si", 0.8333, 0.6667, 0.2164], ["Si", 0.8333, 0.1667, 0.2164], ["C", 0.1667, 0.6667, 0.23], ["C", 0.3333, 0.0, 0.23], ["C", 0.1667, 0.1667, 0.23], ["C", 0.3333, 0.5, 0.23], ["C", 0.5, 0.8333, 0.23], ["C", 0.5, 0.3333, 0.23], ["C", 0.6667, 0.6667, 0.23], ["C", 0.8333, 0.0, 0.23], ["C", 0.6667, 0.1667, 0.23], ["C", 0.8333, 0.5, 0.23], ["C", 0.0, 0.8333, 0.23], ["C", 0.0, 0.3333, 0.23], ["H", 0.1667, 0.6667, 0.253], ["H", 0.3333, 0.0, 0.253], ["H", 0.1667, 0.1667, 0.253], ["H", 0.3333, 0.5, 0.253], ["H", 0.5, 0.8333, 0.253], ["H", 0.5, 0.3333, 0.253], ["H", 0.6667, 0.6667, 0.253], ["H", 0.8333, 0.0, 0.253], ["H", 0.6667, 0.1667, 0.253], ["H", 0.8333, 0.5, 0.253], ["H", 0.0, 0.8333, 0.253], ["H", 0.0, 0.3333, 0.253], ["N", 0.1776, 0.8472, 0.6273], ["Sc", 0.8162, 0.9936, 0.6512], ["N", 0.0087, 0.1608, 0.9115], ["O", 0.1692, 0.0012, 0.9134], ["O", 0.8571, 0.3501, 0.6744], ["O", 0.1357, 0.4836, 0.9103], ["O", 0.9401, 0.7319, 0.7317], ["O", 0.6846, 0.341, 0.6254], ["N", 0.5421, 0.701, 0.7361], ["N", 0.213, 0.1171, 0.7905], ["O", 0.5023, 0.1639, 0.6771], ["N", 0.8442, 0.9689, 0.8517], ["O", 0.462, 0.4102, 0.8035], ["Sc", 0.3272, 0.0001, 0.9414], ["Zr", 0.2904, 0.7886, 0.7666], ["Sc", 0.0034, 0.3308, 0.9392], ["O", 0.9229, 0.3263, 0.7345], ["O", 0.6717, 0.8325, 0.6249], ["Sc", 0.5093, 0.0396, 0.7095], ["O", 0.3275, 0.6457, 0.6243], ["O", 0.5093, 0.5054, 0.9644], ["Sc", 0.1547, 0.6442, 0.9377], ["O", 0.5764, 0.7333, 0.8421], ["O", 0.4995, 0.0224, 0.6252], ["Sc", 0.1671, 0.1735, 0.6971], ["Sc", 0.0096, 0.0622, 0.7704], ["Sc", 0.3925, 0.1772, 0.7635], ["Zr", 0.4667, 0.5147, 0.7645], ["Zr", 0.3619, 0.6622, 0.7036], ["N", 0.8374, 0.8185, 0.9028], ["O", 0.696, 0.5858, 0.7743], ["Sc", 0.66, 0.4378, 0.8065], ["Sc", 0.1263, 0.393, 0.872], ["O", 0.0355, 0.2488, 0.7908], ["Sc", 0.1353, 0.9262, 0.8131], ["O", 0.6963, 0.0459, 0.6824], ["O", 0.6872, 0.5312, 0.6827], ["Sc", 0.1586, 0.8296, 0.7085], ["O", 0.8204, 0.5858, 0.837], ["Sc", 0.005, 0.8383, 0.6506], ["N", 0.8339, 0.6674, 0.6273], ["Sc", 0.001, 0.5542, 0.8292], ["O", 0.8386, 0.157, 0.9635], ["Sc", 0.3696, 0.6578, 0.8278], ["O", 0.9929, 0.9919, 0.9631], ["O", 0.2126, 0.6831, 0.8498], ["Zr", 0.8387, 0.646, 0.8822], ["Sc", 0.7706, 0.8283, 0.8201], ["N", 0.3372, 0.1715, 0.9618], ["Sc", 0.8636, 0.1218, 0.715], ["O", 0.5874, 0.2529, 0.7284], ["Sc", 0.1966, 0.812, 0.8812], ["Zr", 0.0085, 0.3287, 0.6493], ["O", 0.3006, 0.4723, 0.8455], ["Sc", 0.0281, 0.0297, 0.8792], ["O", 0.6677, 0.0681, 0.7412], ["O", 0.9436, 0.8551, 0.7938], ["N", 0.1803, 0.6171, 0.7362], ["O", 0.5812, 0.2421, 0.7878], ["Sc", 0.8278, 0.9994, 0.9357], ["O", 0.3341, 0.6722, 0.9639], ["O", 0.0688, 0.1732, 0.7328], ["N", 0.3449, 0.8302, 0.6873], ["Sc", 0.5168, 0.3505, 0.6994], ["Sc", 0.4958, 0.8385, 0.9415], ["O", 0.1077, 0.9032, 0.8554], ["Sc", 0.3348, 0.0392, 0.649], ["O", 0.3392, 0.3176, 0.6769], ["N", 0.8945, 0.4586, 0.7842], ["O", 0.1671, 0.3371, 0.6231], ["O", 0.0077, 0.5024, 0.6251], ["Sc", 0.9241, 0.674, 0.7726], ["N", 0.8269, 0.9296, 0.7372], ["O", 0.8184, 0.8306, 0.6765], ["Sc", 0.0162, 0.4999, 0.7031], ["O", 0.4656, 0.8113, 0.7894], ["Sc", 0.3389, 0.4686, 0.6502], ["O", 0.3311, 0.1747, 0.6231], ["N", 0.1787, 0.4982, 0.6775], ["N", 0.1309, 0.7419, 0.7942], ["O", 0.6656, 0.8422, 0.9643], ["Sc", 0.7263, 0.2743, 0.7575], ["Sc", 0.9157, 0.1674, 0.8294], ["Zr", 0.0634, 0.4347, 0.7685], ["O", 0.827, 0.6635, 0.9643], ["O", 0.1062, 0.2022, 0.8485], ["Sc", 0.1691, 0.1665, 0.9407], ["O", 0.3377, 0.8404, 0.9138], ["Sc", 0.2, 0.6913, 0.6502], ["O", 0.5038, 0.5067, 0.6233], ["Zr", 0.6607, 0.4876, 0.9445], ["O", 0.6675, 0.335, 0.9652], ["N", 0.8329, 0.1656, 0.6265], ["Zr", 0.7623, 0.7441, 0.7167], ["Sc", 0.8332, 0.5118, 0.6534], ["O", 0.99, 0.1607, 0.6768], ["O", 0.7895, 0.9908, 0.7946], ["N", 0.0003, 0.4913, 0.9622], ["Sc", 0.2428, 0.3143, 0.814], ["O", 0.6723, 0.4849, 0.9021], ["N", 0.022, 0.6673, 0.6776], ["Sc", 0.6571, 0.6614, 0.6494], ["O", 0.6482, 0.9403, 0.9111], ["O", 0.4878, 0.6299, 0.6753], ["Sc", 0.6829, 0.8456, 0.8789], ["O", 0.2794, 0.5093, 0.7868], ["Zr", 0.6465, 0.8961, 0.7615], ["Sc", 0.9951, 0.8202, 0.9365], ["O", 0.1634, 0.9884, 0.6823], ["N", 0.159, 0.828, 0.9618], ["O", 0.1558, 0.3209, 0.9646], ["N", 0.9613, 0.3649, 0.8451], ["O", 0.4939, 0.9935, 0.9646], ["N", 0.4028, 0.3516, 0.7381], ["Sc", 0.6649, 0.1711, 0.6507], ["N", 0.0131, 0.6808, 0.9042], ["O", 0.9842, 0.9913, 0.6256], ["N", 0.3306, 0.9651, 0.7417]]}, "definitions": "The barrier for holes is the channel's valence edge less the insulator's, and that for electrons is the insulator's conduction edge less the channel's. By our own rule, the glass's valence edge passes over one filled level for every 20 anions, which in oxides usually puts it 0.2 to 0.7 eV under the highest, and with nitrogen can put it further. Its conduction edge passes over up to as many empty levels that are spread over fewer than ten atoms.", "run_times": ["r²SCAN and HSE06 on the channel's crystal (8 atoms): 8 s on 16 vCPUs (Intel Xeon).", "melt, quench and vibrations of the glass with PET-MAD, 6 runs (108 atoms): 1,032 to 2,112 s each on 4 vCPUs (AMD EPYC, Intel Xeon).", "r²SCAN relaxation of the glass in the DFT code, 6 runs (108 atoms): 153 to 685 s each on 16 vCPUs (Intel Xeon).", "levels of the glass in the DFT code, once with HSE06 and twice with dielectric-dependent PBE0, 6 runs (108 atoms): 438 to 894 s each on 16 vCPUs (Intel Xeon).", "melt and quench of the insulator on the channel with PET-MAD, 10 runs (286 atoms): 1,206 to 2,056 s each on 16 vCPUs (AMD EPYC, Intel Xeon).", "r²SCAN relaxation of the stack in the DFT code, 10 runs (382 atoms): 222 to 568 s each on 16 vCPUs (Intel Xeon)."]}